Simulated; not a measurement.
{"formula": "KIrF6", "space_group": "R-3", "property": "altermagnetism and spin splitting", "method": {"name": "r²SCAN", "program": "dft", "known_error": "Its classing of a given order agreed with a second analysis for all 137 antiferromagnets in our tests, so it is as sure as the calculated order and structure."}, "notes": ["These values belong to the calculated collinear order, which may well not be the real one, and another order would have others.", "The values leave out spin–orbit coupling.", "The remaining notes are on the crystal's structure and ground state.", "The magnetic orders were compared without spin–orbit coupling, which is strong on Ir, and can change which is lowest.", "r²SCAN can choose the wrong magnetic order, or give one to a crystal that really has none."], "caution": "The crystal's structure or ground state is in some doubt; see the notes after the results.", "values": {"is_altermagnet": false, "largest_spin_moment_within_a_sphere_μB": 0.9}, "structure": {"cell": {"a": 7.437, "c": 7.307}, "sites": [["K", "3a", 0, 0, 0], ["Ir", "3b", 0, 0, 0.5], ["F", "18f", 0.0632, 0.2295, 0.6524]], "relaxed_in": "r²SCAN", "starting_structure": "a calculated one from the Materials Cloud three-dimensional crystals database, as copied in the data set Massive Atomic Diversity"}, "ground_state": {"method": "r²SCAN", "program": "dft", "energy_above_hull_meV_per_atom": 0, "magnetic_order": "antiferromagnetic"}, "notes_on_the_results": {"notes": ["In the calculated order, spins are opposed in 2/3 of the Ir–Ir pairs at 4.94 Å and in 2/3 at 6.49 Å. The real crystal's pattern can be another.", "It isn't an altermagnet, since a translation takes one spin's atoms to the other's, which makes the two spins' bands the same at every k-point. None of the orders that were searched is one.", "The remaining notes are on the crystal's structure and ground state.", "In its magnetic order, a distortion strains the crystal by up to 1.6% and shifts atoms by up to 0.04 Å, which is averaged out in the structure that is given.", "Without a U, the gap in r²SCAN of a compound with moments on an open d shell can be several times too narrow.", "By the formula's charges, its Ir has four 5d electrons, and in an octahedron spin–orbit coupling usually leaves such an ion with no moment (J = 0). So the real crystal may well have no moments on Ir, and no order of them. In our tests K₂OsBr₆ and Ba₂YIrO₆ kept their moments even with the coupling, though both are really non-magnetic (Warzanowski et al., doi:10.1103/PhysRevB.108.125120, 2023; and Hammerath et al., arXiv:1707.06027, 2017)."]}}